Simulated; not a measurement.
{"property": "formation energy and charge levels of a defect in a 2D semiconductor or insulator", "host": "monolayer MoSe₂ (2H)", "formula": "MoSe2", "defect": "vanadium (V) on a site of Mo beside Cl on a site of Se", "symbol": "V_Mo–Cl_Se", "series": ["Atoms on a site of Mo, beside Cl on a site of Se, in monolayer MoSe₂, with what is put in changing", "Monolayers with V on the site of a cation beside Cl on the site of an anion, with the host changing"], "method": "Plane-wave PAW DFT in our DFT code, on a free-standing monolayer that repeats only in its plane, with no symmetry and no vibrations. r²SCAN+rVV10 made 76 rough relaxations in a cell of 48 sites at one k-point, from different sites, remade bonds, random moves and net spins, and from the lowest neutral shapes among 120 relaxations in a learned potential. The search had no starts from the learned potential PET-MAD. In 3,051 other cases its starts gave a neutral form over 0.1 eV (4% of a typical gap) below the other first starts' in 1.0%, and such a form of another defect in 2.4%. That test covered only neutral states. r²SCAN+rVV10 relaxed the lowest few at each charge in the main cell of 108 sites at Γ, and HSE06, which has no dispersion here, relaxed the lowest few of those, and each charge's shape at the next. r²SCAN+rVV10 also tried HSE06's lowest. rev-vdW-DF2 relaxed only r²SCAN+rVV10's lowest, or failing that HSE06's. Each of these three functionals has its own lattice, which is held. Forces were brought under 0.025 eV/Å. The charges from −2 to +2 were tried. The screened hybrid is a single point on HSE06's structure. It is r²SCAN with a share of exact exchange that follows the sheet's calculated screening, from 6% at short range to 100% at long range. Spin–orbit coupling is only in the values that name it, which are single points with any moment along the normal. Each listed charge's lowest state in the main cell was tested by our DFT code's search for lower electronic states. A charged cell is corrected to a lone defect by our own form of the dielectric-slab correction (after Komsa and others, Phys. Rev. X 4, 031044), with r²SCAN+rVV10's static polarisabilities and the far atoms' potentials.", "lab_check_and_known_error": "This kind missed its lab check for levels, sites and ionisation energies, and passed it for the type of doping. The levels were measured by tunnelling in Mo and W dichalcogenides on substrates, while these sheets are free, and are themselves uncertain by 0.1 to 0.35 eV. With spin–orbit shifts added, HSE06's one-electron levels missed 21 measured depths by 0.30 eV on average (14% of the gap, against a mark of 10%), mostly by being shallower, and ordered 87% of clearly different pairs rightly. Its charge transition levels missed 12 by 0.29 eV (15%), the screened hybrid's by 0.27 (14%), and both ordered only 55% rightly. HSE06 had the measured type of doping in 24 of 26 cases, and the site, shape or spin in 10 of 14, some of them measured on thicker crystals, and two hosts' ionisation energies missed by 3% on average. Before doubtful measurements were set aside those were 25 of 29, 10 of 15 and, for three hosts, 6%. No formation energy was checked against a measurement. In r²SCAN+rVV10, and mostly in Mo and W dichalcogenides, a cell about twice as large moved formation energies and levels by 0.02 eV on average (under 1% of the mean energy or gap), though a shallow carrier's can move by 0.2. In that functional VASP repeated 49 formation energies to 0.02 eV on average (0.7% of their mean size), and 99 levels to under 0.01 eV (0.3% of the gap). In 59 cases from across this kind, a search with three times the starts found an HSE06 state that was over 0.1 eV lower (4% of a typical gap) at 10 of 195 charges, by up to 0.85 eV, though at none in a Mo or W dichalcogenide.", "definitions": "A defect counts as named while its guests stay near their sites and no other atom leaves its own by most of a bond. Other defects of the same atoms, such as swaps, weren't searched in full. Charge transition levels are thermodynamic, between the lowest shapes and spins found at each charge, and include the weakly screened energy of charging a sheet in vacuum. Of the band gaps, only the screened hybrid's and G₀W₀'s have that energy too, so a level just beyond another method's edge (a negative depth) can be inside a free sheet's gap. The screened hybrid's depths can be a few tenths of an eV too large, as its gap is mostly wider than G₀W₀'s and lacks spin–orbit coupling. A substrate or a dielectric would narrow the gap, and make donors and acceptors shallower. A carrier spreads over the cell if its mean weight on the outer half of the atoms is over 60% of that on all. A charge that is only such a carrier isn't counted, and a method that doesn't hold a charge has no value for its levels. A defect that is positive at mid-gap acts as a donor, and one that is negative as an acceptor, while a neutral one may still be a deep trap. There two charges are given where a level lies within 0.1 eV, and a neutral defect's spread carrier counts as given up. The screening length is 2π times the in-plane polarisability. One-electron levels are Kohn–Sham eigenvalues above that method's valence band, aligned by the far atoms with no charge correction. They're among the ten bands on either side of the last filled one, less those that spread over the cell. Without spin or spin–orbit coupling each holds two electrons. HSE06's solid reservoirs have r²SCAN+rVV10's cells, which are scaled to its own minimum unless they hold layers, chains or molecules. In a limit that is rich in one of the host's elements, the monolayer sets the other's, and no further compound is considered. A method in which the monolayer is unstable against its elements has no such limits. Heights count from the bent sheet, and nearest atoms are in Å from the defect's middle, with z along the normal. Moments are Hirshfeld's. A small v is a vacancy.", "notes": ["HSE06 suits metals poorly, so its formation energies that rest on metallic vanadium are less sure, though the levels don't rest on that. In HSE06, r²SCAN+rVV10 and rev-vdW-DF2 that metal has a cohesion of about 3.5, 4.9 and 5.6 eV an atom.", "At the charge +2, HSE06 didn't hold a further hole at the defect.", "In HSE06 the level to the charge -2 lies well inside the conduction band, and isn't listed.", "In the screened hybrid the charge +1 is stable over less than 0.15 eV, which is within the method's error."], "host_values": {"lattice_constants_Å": {"HSE06": [3.281], "r²SCAN+rVV10": [3.304], "rev-vdW-DF2": [3.304]}, "bonds_in_HSE06_Å": {"Mo–Se": [2.51]}, "band_gap_eV": {"HSE06": 1.98, "screened hybrid": 2.44, "r²SCAN+rVV10": 1.57, "rev-vdW-DF2": 1.49, "r²SCAN+rVV10 with spin–orbit coupling": 1.46, "G₀W₀ from r²SCAN, on HSE06's structure": 2.18}, "valence_band_from_the_vacuum_eV": {"HSE06": -5.72, "screened hybrid": -5.99, "r²SCAN+rVV10": -5.58, "rev-vdW-DF2": -5.53, "r²SCAN+rVV10 with spin–orbit coupling": -5.48}, "static_screening_length_in_r²SCAN+rVV10_Å": 49.5, "carriers_trapped_by_the_perfect_sheet": {"about": "In the same cells and methods, the sheet with no defect was searched for a pair of holes or of electrons that traps itself, from joined atoms and broken bonds, and in HSE06 for a single carrier, from a few distortions. A positive depth means that they are lower trapped than in the band, and a negative one that the state is metastable. No barrier to trapping was calculated, and none of this was checked against a measurement.", "states": [{"carriers": "an electron", "structure_in_HSE06": "No bond is made or broken. The largest moment is 0.53 μB, on Mo.", "transition": "(0/-1)", "below_the_conduction_band_eV": {"HSE06": -0.29, "screened hybrid": -0.07}}]}, "formation_energy_eV_per_formula_unit": {"HSE06": -2.31, "r²SCAN+rVV10": -2.05, "rev-vdW-DF2": -1.85}}, "formation_energy_when_neutral_eV": {"from non-magnetic bcc V, Cl₂ gas, bcc Mo and solid Se (P3_121)": {"HSE06": -0.38, "r²SCAN+rVV10": -0.73, "rev-vdW-DF2": -0.64}, "on the two limits": "They are lower bounds, since a guest's own compounds with the host's elements may form first, which can raise them by several eV.", "Mo-rich, with V from non-magnetic bcc V and Cl from Cl₂ gas": {"HSE06": -1.54, "r²SCAN+rVV10": -1.75, "rev-vdW-DF2": -1.56}, "Se-rich, with V from non-magnetic bcc V and Cl from Cl₂ gas": {"HSE06": -2.69, "r²SCAN+rVV10": -2.78, "rev-vdW-DF2": -2.49}}, "energy_to_part_it_into_its_two_neutral_defects_eV": {"HSE06": 1.6, "r²SCAN+rVV10": 1.57, "rev-vdW-DF2": 1.6}, "charge_with_the_Fermi_level_at_mid_gap": {"HSE06": "0", "screened hybrid": "0", "r²SCAN+rVV10": "0", "rev-vdW-DF2": "0"}, "charges_stable_within_the_gap": {"HSE06": [0, -1], "screened hybrid": [1, 0, -1]}, "charge_transition_levels": [{"transition": "(+1/0)", "from_the_vacuum_eV": {"HSE06": -5.8, "screened hybrid": -5.85, "r²SCAN+rVV10": -5.83}, "above_the_valence_band_eV": {"HSE06": -0.08, "screened hybrid": 0.13, "r²SCAN+rVV10": -0.25}, "below_the_conduction_band_eV": {"HSE06": 2.06, "screened hybrid": 2.3, "r²SCAN+rVV10": 1.82}}, {"transition": "(0/-1)", "from_the_vacuum_eV": {"HSE06": -4.1, "screened hybrid": -3.91, "r²SCAN+rVV10": -3.89, "rev-vdW-DF2": -3.77, "r²SCAN+rVV10 with spin–orbit coupling": -3.88}, "above_the_valence_band_eV": {"HSE06": 1.62, "screened hybrid": 2.07, "r²SCAN+rVV10": 1.69, "rev-vdW-DF2": 1.76, "r²SCAN+rVV10 with spin–orbit coupling": 1.6}, "below_the_conduction_band_eV": {"HSE06": 0.35, "screened hybrid": 0.36, "r²SCAN+rVV10": -0.12, "rev-vdW-DF2": -0.27, "r²SCAN+rVV10 with spin–orbit coupling": -0.13}}], "agreement_of_the_methods": "HSE06, r²SCAN+rVV10 and rev-vdW-DF2 agree on the sign of the formation energy from the elements, and span 0.35 eV, or 48% of the largest. HSE06, screened hybrid, r²SCAN+rVV10 and rev-vdW-DF2 agree on its charge at mid-gap. From the vacuum, the 3 functionals' (+1/0) levels span 0.05 eV, or 3% of HSE06's gap. From the vacuum, the 4 functionals' (0/-1) levels span 0.33 eV, or 17% of HSE06's gap.", "states": [{"charge": 1, "method": "HSE06", "net_spin_μB": 1, "structure": "One V lies on a site of Mo, with 1 Cl at 2.40 Å, 5 Se at 2.46 and 2.49 (×4) Å and 6 Mo at 3.26 (×2), 3.29 (×2) and 3.36 (×2) Å. One Cl lies 0.12 Å inwards from a site of Se, with 1 V at 2.40 Å and 2 Mo at 2.45 Å. The two sites are 2.52 Å apart. The V and the Cl are 2.39 Å apart.", "largest_moments_μB": ["V 1.16", "Mo 0.25", "Mo 0.25", "Mo -0.19", "Mo -0.19", "Mo -0.09", "Mo -0.09"], "Bader_charges_e": ["V +1.33", "Cl -0.59"], "one_electron_levels_in_the_gap_eV": {"HSE06": ["1.41: up, empty, 49% on Mo, 27% on V, 23% on Se", "1.74: up, empty, 44% on Mo, 28% on Se, 26% on V", "1.95: up, empty, 38% on V, 34% on Mo, 24% on Se", "0.53: down, empty, 60% on Mo, 28% on Se, 11% on V"]}, "charge_correction_eV": 0.7, "nearest_atoms": ["V 0.00 -0.92 0.00", "Cl 0.00 0.92 1.53", "Mo -1.65 1.89 0.00", "Mo 1.65 1.89 0.00", "Se 0.00 0.91 -1.64", "Se 1.62 -1.90 -1.61", "Se -1.62 -1.90 -1.61", "Se 1.63 -1.89 1.61", "Se -1.63 -1.89 1.61", "Se -1.64 3.78 1.65", "Se 1.64 3.78 1.65", "Se 3.29 0.94 1.66", "Se -3.29 0.94 1.66", "Mo 3.29 -0.94 0.00", "Mo -3.29 -0.94 0.00", "Mo 1.69 -3.83 0.00", "Mo -1.69 -3.83 0.00"]}, {"charge": 0, "method": "HSE06", "net_spin_μB": 0, "structure": "One V lies on a site of Mo, with 1 Cl at 2.41 Å, 5 Se at 2.45 (×2) and 2.46 (×3) Å and 6 Mo at 3.27 (×4) and 3.30 (×2) Å. One Cl lies 0.14 Å inwards from a site of Se, with 1 V at 2.41 Å and 2 Mo at 2.45 Å. The two sites are 2.51 Å apart. The V and the Cl are 2.41 Å apart.", "Bader_charges_e": ["V +1.32", "Cl -0.59"], "one_electron_levels_in_the_gap_eV": {"HSE06": [], "r²SCAN+rVV10 with spin–orbit coupling": []}, "nearest_atoms": ["V 0.00 -0.93 -0.02", "Cl 0.00 0.93 1.51", "Se 1.60 -1.85 -1.63", "Se -1.60 -1.85 -1.63", "Mo -1.65 1.92 0.00", "Mo 1.65 1.92 0.00", "Se -1.60 -1.85 1.61", "Se 1.60 -1.85 1.61", "Se 0.00 0.92 -1.63", "Se -1.64 3.81 1.65", "Mo 1.64 -3.77 0.00", "Se 1.64 3.81 1.65", "Mo -1.64 -3.77 0.00", "Mo 3.28 -0.90 0.00", "Mo -3.28 -0.90 -0.01", "Se 3.28 0.97 1.65", "Se -3.28 0.97 1.65"]}, {"charge": -1, "method": "HSE06", "net_spin_μB": 1, "structure": "One V lies 0.14 Å sideways from a site of Mo, with 5 Se at 2.43, 2.45 and 2.49 (×3) Å, 1 Cl at 2.52 Å and 6 Mo at 3.18, 3.21, 3.27, 3.32, 3.44 and 3.48 Å. One Cl lies 0.12 Å inwards from a site of Se, with 2 Mo at 2.46 and 2.48 Å and 1 V at 2.52 Å. The two sites are 2.51 Å apart. The V and the Cl are 2.53 Å apart.", "largest_moments_μB": ["V 1.28", "Mo 0.32", "Mo -0.23", "Mo -0.13", "Mo -0.11", "Mo -0.07"], "Bader_charges_e": ["V +1.35", "Cl -0.61"], "one_electron_levels_in_the_gap_eV": {"HSE06": ["0.76: up, filled, 49% on Mo, 25% on Se, 22% on V", "0.08: down, filled, 64% on Mo, 27% on Se, 7% on V", "0.12: down, filled, 67% on Mo, 26% on Se, 7% on V", "0.36: down, filled, 62% on Mo, 30% on Se, 7% on V"], "r²SCAN+rVV10 with spin–orbit coupling": ["0.10 (×2): filled", "0.25: filled", "1.11: filled"]}, "charge_correction_eV": 0.73, "nearest_atoms": ["V -0.06 -0.99 -0.04", "Cl 0.06 0.99 1.53", "Se -1.63 -1.86 -1.67", "Se 0.06 0.94 -1.61", "Se 1.65 -1.81 1.59", "Se -1.62 -1.85 1.64", "Mo -1.61 1.95 0.00", "Mo 1.73 2.00 -0.01", "Se 1.67 -1.81 -1.63", "Mo -1.63 -3.75 -0.01", "Mo -3.27 -0.89 0.00", "Mo 1.69 -3.74 -0.01", "Se -1.59 3.83 1.66", "Se -3.24 0.99 1.65", "Se 3.34 1.01 1.65", "Se 1.68 3.86 1.67", "Mo 3.37 -0.86 0.00"], "next_states_found": [{"higher_by_eV": {"HSE06": 0.61}, "net_spin_μB": 3, "structure": "One V lies 0.19 Å sideways from a site of Mo, with 5 Se at 2.42 (×2) and 2.53 (×3) Å, 1 Cl at 2.51 Å and 6 Mo at 3.15 (×2), 3.30, 3.32 and 3.60 (×2) Å. One Cl lies 0.14 Å inwards from a site of Se, with 2 Mo at 2.45 and 2.50 Å and 1 V at 2.51 Å. The two sites are 2.52 Å apart. The V and the Cl are 2.51 Å apart."}]}], "lowest_neutral_shapes_of_the_search": [{"method": "r²SCAN+rVV10, roughly, in the small cell", "above_the_lowest_eV": 0.0, "net_spin_μB": 0, "structure": "One V lies on a site of Mo, with 1 Cl at 2.43 Å, 5 Se at 2.47 (×3) and 2.48 (×2) Å and 6 Mo at 3.30 (×4) and 3.32 (×2) Å. One Cl lies 0.13 Å inwards from a site of Se, with 1 V at 2.43 Å and 2 Mo at 2.47 Å. The two sites are 2.53 Å apart. The V and the Cl are 2.43 Å apart."}, {"method": "r²SCAN+rVV10, roughly, in the small cell", "above_the_lowest_eV": 0.85, "net_spin_μB": 2, "structure": "One V lies 0.15 Å sideways from a site of Mo, with 5 Se at 2.42, 2.45 and 2.53 (×3) Å, 1 Cl at 2.52 Å and 6 Mo at 3.17, 3.19, 3.29, 3.35, 3.47 and 3.58 Å. One Cl lies 0.14 Å inwards from a site of Se, with 2 Mo at 2.48 and 2.52 Å and 1 V at 2.52 Å. The two sites are 2.53 Å apart. The V and the Cl are 2.52 Å apart."}], "run_times": ["r²SCAN+rVV10 single point in our DFT code (48 atoms): 16 s on 4 vCPUs (AMD EPYC).", "r²SCAN+rVV10 rough relaxations of the search, up to eight in turn, in our DFT code, 19 runs (48 atoms): 98 to 2,636 s each on 4 vCPUs (AMD EPYC 9755).", "relaxations with a learned potential, and not DFT (48 atoms): 5 s on one shared H100.", "r²SCAN+rVV10 single point in our DFT code, 6 runs (108 atoms): 37 to 324 s each on 16 vCPUs (AMD EPYC, AMD EPYC 9755).", "r²SCAN+rVV10 relaxation in our DFT code, 12 runs (108 atoms): 113 to 467 s each on 16 vCPUs (AMD EPYC 9755, Intel Xeon 6975P-C).", "HSE06 single point in our DFT code (108 atoms): 18 s on one H200.", "HSE06 relaxation in our DFT code, 12 runs (108 atoms): 14 to 42 s each on one H100.", "HSE06 search for a lower electronic state in our DFT code, 4 runs (108 atoms): 59 to 95 s each on one H100.", "r²SCAN+rVV10 search for a lower electronic state in our DFT code, 4 runs (108 atoms): 564 to 995 s each on 16 vCPUs (AMD EPYC 9755).", "screened hybrid single point in our DFT code (108 atoms): 23 s on one H200.", "screened hybrid single point with a search for a lower electronic state in our DFT code, 4 runs (108 atoms): 42 to 156 s each on one H100.", "rev-vdW-DF2 single point in our DFT code (108 atoms): 30 s on 16 vCPUs (AMD EPYC).", "rev-vdW-DF2 relaxation with a search for a lower electronic state in our DFT code, 4 runs (108 atoms): 140 to 535 s each on 16 vCPUs (AMD EPYC 9755).", "r²SCAN+rVV10 spin–orbit single point in our DFT code (108 atoms): 14 s on one H200.", "r²SCAN+rVV10 spin–orbit single point with a search for a lower electronic state in our DFT code, 4 runs (108 atoms): 27 to 47 s each on one H100."]}